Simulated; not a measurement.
{"series": "Loss of X from BX2 as a radical, in the gas", "what_changes": "the ligand X", "about": "These values are gathered from the members' own records, and the series may have further members that aren't given here. A pair of members is compared in the methods that have both. The methods disagree on it if two put it in opposite orders, each by more than any stated margin, and it's otherwise too close to tell if one is within that margin. Signs are counted likewise. A percentage is null where the mean size is within the margin. Agreement between methods doesn't show that they're right.", "quantities": [{"quantity": "the reaction's enthalpy at 298 K, in kJ/mol", "methods_and_checks": ["Single points, in Gaussian bases, on PBE0-D3(BJ) structures, with shared vibrational and spin–orbit terms. CCSD(T) is in a triple-zeta basis, with MP2's correction to quadruple zeta. A member may never have been made. The check that follows covers only the members that are marked as within it. On 36 measured main-group bond enthalpies (nearly all to H, halogens or alkyls, and none of them to Ga or In), ωB97M-V is off by a mean of 10 kJ/mol (3.1%), and passes the marks that were set beforehand."], "members": [{"member": "BH2 (X = H)", "note": "The DFT code warned of BH in r²SCAN-D4 (unstable start), so that method's value is less sure.", "ωB97M-V": 340.8, "PBE0-D3(BJ)": 363.5, "r²SCAN-D4": 375.6, "ωB97M(2)": 349.2, "CCSD(T)": 332.0}, {"member": "BMe2 (X = Me)", "ωB97M-V": 307.4, "PBE0-D3(BJ)": 339.7, "r²SCAN-D4": 336.4, "ωB97M(2)": 316.4, "CCSD(T)": 298.0}, {"member": "BEt2 (X = Et)", "ωB97M-V": 296.4, "PBE0-D3(BJ)": 325.8, "r²SCAN-D4": 321.5, "ωB97M(2)": 307.4, "CCSD(T)": 290.6}, {"member": "BCl2 (X = Cl)", "ωB97M-V": 330.9, "PBE0-D3(BJ)": 368.8, "r²SCAN-D4": 380.8, "ωB97M(2)": 337.0, "CCSD(T)": 320.1}, {"member": "BBr2 (X = Br)", "ωB97M-V": 254.4, "PBE0-D3(BJ)": 300.1, "r²SCAN-D4": 311.9, "ωB97M(2)": 271.0, "CCSD(T)": 257.7}, {"member": "BI2 (X = I)", "ωB97M-V": 189.7, "PBE0-D3(BJ)": 236.4, "r²SCAN-D4": 242.9, "ωB97M(2)": 209.5, "CCSD(T)": 196.1}, {"member": "B(NMe2)2 (X = NMe2, dimethylamido)", "ωB97M-V": 310.1, "PBE0-D3(BJ)": 339.8, "r²SCAN-D4": 335.5, "ωB97M(2)": 324.9, "CCSD(T)": 314.7}, {"member": "B(OH)2 (X = OH, hydroxo)", "ωB97M-V": 399.6, "PBE0-D3(BJ)": 430.1, "r²SCAN-D4": 439.2, "ωB97M(2)": 410.9, "CCSD(T)": 401.9}], "agreement": {"margin": 4.0, "all methods": {"on_each_member's_sign": {"agree": 8, "disagree": 0}, "on_each_pair's_order": {"agree": 26, "disagree": 1, "too_close_to_tell": 1}}, "PBE0-D3(BJ) against ωB97M-V": {"on_each_member's_sign": {"agree": 8, "disagree": 0}, "on_each_pair's_order": {"agree": 26, "disagree": 1, "too_close_to_tell": 1}, "mean_difference": 34.4, "mean_absolute_difference_as_percent_of_the_mean_size": 11.3, "mean_absolute_difference_in_changes_between_members_as_percent_of_their_mean_size": 13.7}, "r²SCAN-D4 against ωB97M-V": {"on_each_member's_sign": {"agree": 8, "disagree": 0}, "on_each_pair's_order": {"agree": 26, "disagree": 1, "too_close_to_tell": 1}, "mean_difference": 39.3, "mean_absolute_difference_as_percent_of_the_mean_size": 12.9, "mean_absolute_difference_in_changes_between_members_as_percent_of_their_mean_size": 21.6}, "ωB97M(2) against ωB97M-V": {"on_each_member's_sign": {"agree": 8, "disagree": 0}, "on_each_pair's_order": {"agree": 27, "disagree": 0, "too_close_to_tell": 1}, "mean_difference": 12.1, "mean_absolute_difference_as_percent_of_the_mean_size": 4.0, "mean_absolute_difference_in_changes_between_members_as_percent_of_their_mean_size": 7.7}, "CCSD(T) against ωB97M-V": {"on_each_member's_sign": {"agree": 8, "disagree": 0}, "on_each_pair's_order": {"agree": 27, "disagree": 0, "too_close_to_tell": 1}, "mean_difference": -2.27, "mean_absolute_difference_as_percent_of_the_mean_size": 2.1, "mean_absolute_difference_in_changes_between_members_as_percent_of_their_mean_size": 11.7}}}, {"quantity": "the length of the bond that breaks, in Å", "methods_and_checks": ["Relaxed in PBE0-D3(BJ), in the DFT code. On 33 measured gas-phase bond lengths, PBE0-D3(BJ) is off by a mean of 0.009 Å (0.5%), and passes the marks that were set beforehand."], "members": [{"member": "BH2 (X = H)", "PBE0-D3(BJ)": 1.191}, {"member": "BMe2 (X = Me)", "PBE0-D3(BJ)": 1.544}, {"member": "BEt2 (X = Et)", "PBE0-D3(BJ)": 1.545}, {"member": "BCl2 (X = Cl)", "PBE0-D3(BJ)": 1.719}, {"member": "BBr2 (X = Br)", "PBE0-D3(BJ)": 1.876}, {"member": "BI2 (X = I)", "PBE0-D3(BJ)": 2.087}, {"member": "B(NMe2)2 (X = NMe2, dimethylamido)", "PBE0-D3(BJ)": 1.402}, {"member": "B(OH)2 (X = OH, hydroxo)", "PBE0-D3(BJ)": 1.348}]}]}